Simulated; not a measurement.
{"material": "amorphous Si₈₅Al₁₅ oxynitride with 62% N", "family": "silicate glasses and oxynitrides", "design": {"base": "Si", "second": "Al", "second_percent": 15, "third": null, "third_percent": 0, "fourth": null, "fourth_percent": 0, "nitrogen": 62}, "nominal_atomic_percent": {"Al": 6.07, "N": 36.89, "O": 22.61, "Si": 34.42}, "method": "One cell of this glass, which learned potentials quenched from the melt and DFT then relaxed. One cell's values scatter about the glass's. Springs kept the hot anions from pairing. So fast a quench leaves more disorder than a real glass has, and the composition may really crystallise or unmix. VASP then calculated the cells in r²SCAN+rVV10 at one k-point, without spin. A cell counts as relaxed if no force is over 0.15 eV/Å. A learned potential proposes how the ions follow a strain or a field, and directions in which it slides are pinned. That can leave one cell's modulus a fifth too high. The moduli are Voigt's averages, an upper bound. Neighbours are counted within 1.32 times the cation's usual distance to its three nearest anions, and their means are over the cations. The mean bond length averages each kind of bond's median. The formation energy is from the elements' crystals and molecules, whose runs had their own cutoff and k-meshes, with no correction. The electrons' responses are plain r²SCAN's. The spectrum is of independent electrons on a finer mesh, with the empty bands raised by HSE06's shift. Tauc's line is fitted where α is 30,000 to 200,000 per cm, and no gap is given where it ends well below the cells' lowest transitions. The index is at 633 nm, from ε∞ in a finite field, with that spectrum's dispersion.", "check_against_measurements": {"summary": "Against measurements on dense films and bulk glasses of oxides and oxynitrides, this method's mean error, and its root-mean-square error in a change, were: density 1% low and 5% (45 cases); Young's modulus 18% low and 21% (29 cases); index 1% high and 3% (34 cases); dielectric constant κ 3% low and 37% (76 cases); Tauc gap 13% low and 23% (31 cases, and 1 with no value). Over amorphous materials of all sorts, they were 1% high and 2% for 50 bond lengths, and 1% high and 13% for 53 coordination numbers. No formation energy or thermal conductivity was compared.", "properties": {"density": {"bar": "met", "least_change_taken_as_resolved": "12%"}, "Young's modulus": {"bar": "missed, with an error in a change of 21% (23% among films), against a bar of 11% and 64% for predicting no change", "least_change_taken_as_resolved": "26%"}, "refractive index": {"bar": "missed, with an error in a change of 4.1% among films, against a bar of 3.5% and 19% for predicting no change", "least_change_taken_as_resolved": "7%"}, "dielectric constant κ": {"bar": "missed, with an error in a change of 37% (45% among films), against a bar of 15% and 90% for predicting no change", "least_change_taken_as_resolved": "45%"}, "Tauc gap": {"bar": "missed, with an error in a change of 23%, against a bar of 9% and 39% for predicting no change", "least_change_taken_as_resolved": "26%"}, "mean bond length": {"bar": "missed, with an error in a change of 2.7% among films, against a bar of 2% and 22% for predicting no change", "least_change_taken_as_resolved": "4%"}, "mean coordination number": {"bar": "missed, with an error in a change of 13% (15% among films), against a bar of 10% and 69% for predicting no change", "least_change_taken_as_resolved": "17%"}}}, "atoms_in_the_cell": {"Al": 6, "N": 36, "O": 23, "Si": 34}, "density_g_per_cm3": 2.836, "youngs_modulus_gpa": 187.405, "mean_coordination": 4.05, "mean_bond_length_angstrom": 1.727, "formation_energy_ev_per_atom": -1.751, "bulk_modulus_gpa": 122.97, "shear_modulus_gpa": 75.203, "failures": [], "structure_from_the_learned_potential": {"cubic_cell_side_angstrom": 10.528, "positions_angstrom": {"Al": [[0.375, 1.443, 4.986], [0.974, 4.345, 4.662], [7.197, 8.196, 5.922], [4.883, 6.854, 5.055], [2.693, 7.38, 9.222], [5.92, 9.04, 3.361]], "N": [[3.31, 7.214, 5.944], [7.061, 1.283, 6.114], [7.588, 9.351, 4.356], [4.974, 2.756, 3.631], [9.077, 5.434, 0.766], [8.017, 0.366, 0.437], [7.676, 7.747, 1.202], [9.194, 2.471, 1.489], [5.968, 9.866, 1.768], [7.424, 1.459, 3.203], [2.554, 5.656, 9.959], [7.291, 4.095, 2.409], [0.074, 8.454, 3.953], [4.979, 7.532, 3.379], [4.184, 8.107, 8.465], [0.908, 1.59, 3.144], [9.89, 2.032, 9.518], [1.652, 0.961, 0.372], [8.902, 6.251, 3.558], [10.122, 4.999, 8.774], [2.351, 4.792, 7.186], [0.777, 6.027, 5.277], [9.128, 7.536, 6.139], [7.606, 3.991, 5.145], [6.427, 8.736, 9.852], [6.463, 6.548, 5.977], [4.042, 10.26, 10.396], [6.513, 3.934, 7.405], [3.585, 0.753, 2.367], [7.806, 9.315, 7.383], [4.021, 5.058, 2.067], [7.568, 3.314, 10.08], [10.059, 3.823, 3.632], [4.776, 6.834, 0.538], [1.302, 3.21, 8.737], [7.15, 5.913, 9.48]], "O": [[3.075, 1.081, 4.889], [2.554, 4.029, 4.054], [9.282, 7.514, 9.06], [2.444, 7.302, 2.391], [4.902, 4.987, 4.839], [9.382, 10.235, 2.456], [3.179, 9.805, 6.861], [1.785, 8.719, 9.885], [5.389, 8.749, 5.916], [3.099, 1.928, 7.236], [1.001, 3.342, 1.012], [10.425, 7.528, 1.546], [5.465, 10.506, 8.096], [5.437, 0.163, 4.257], [1.673, 9.61, 1.839], [1.032, 0.481, 6.277], [5.652, 1.965, 1.205], [7.584, 1.313, 8.512], [0.991, 2.971, 5.874], [1.461, 6.857, 7.96], [9.162, 2.964, 7.102], [4.983, 4.318, 9.841], [9.43, 0.484, 4.877]], "Si": [[4.249, 1.236, 3.848], [7.187, 9.389, 0.694], [0.894, 2.315, 10.239], [4.047, 8.461, 6.816], [6.419, 7.147, 10.524], [4.07, 6.828, 2.186], [9.333, 9.655, 3.987], [7.101, 0.532, 4.592], [8.272, 3.925, 1.001], [4.056, 4.217, 3.576], [6.473, 4.332, 9.126], [6.324, 2.647, 2.588], [2.007, 6.306, 6.433], [1.059, 8.16, 2.479], [8.975, 8.184, 7.631], [4.022, 5.254, 0.266], [1.468, 5.138, 8.722], [6.376, 4.934, 5.92], [8.938, 5.962, 9.602], [8.509, 0.983, 1.961], [1.903, 0.757, 2.11], [7.632, 2.895, 6.507], [2.367, 9.98, 0.066], [8.262, 1.687, 9.903], [5.007, 9.381, 9.204], [2.604, 0.629, 6.369], [8.982, 6.787, 1.861], [4.856, 0.486, 1.226], [8.451, 4.533, 3.745], [10.006, 7.004, 4.79], [10.022, 3.323, 8.424], [0.093, 2.878, 2.342], [2.07, 3.156, 7.163], [6.961, 0.232, 7.519]]}}, "structure_relaxed_by_dft": {"cubic_cell_side_angstrom": 10.521, "positions_angstrom": {"Al": [[0.373, 1.44, 4.996], [0.965, 4.337, 4.659], [7.192, 8.195, 5.913], [4.897, 6.865, 5.055], [2.683, 7.376, 9.214], [5.908, 9.046, 3.363]], "N": [[3.31, 7.213, 5.925], [7.05, 1.28, 6.112], [7.581, 9.347, 4.351], [4.966, 2.753, 3.648], [9.068, 5.433, 0.761], [8.012, 0.367, 0.433], [7.686, 7.74, 1.177], [9.185, 2.468, 1.466], [5.964, 9.862, 1.768], [7.425, 1.466, 3.207], [2.549, 5.656, 9.955], [7.287, 4.098, 2.41], [0.084, 8.449, 3.955], [5.001, 7.519, 3.372], [4.18, 8.089, 8.458], [0.895, 1.587, 3.148], [9.893, 2.017, 9.496], [1.649, 0.956, 0.372], [8.904, 6.249, 3.551], [10.118, 4.991, 8.763], [2.364, 4.791, 7.177], [0.775, 6.02, 5.273], [9.122, 7.539, 6.13], [7.59, 3.985, 5.142], [6.417, 8.736, 9.841], [6.472, 6.544, 5.98], [4.042, 10.252, 10.388], [6.496, 3.928, 7.402], [3.579, 0.756, 2.366], [7.794, 9.31, 7.382], [4.024, 5.047, 2.067], [7.573, 3.32, 10.064], [10.041, 3.814, 3.631], [4.789, 6.821, 0.537], [1.313, 3.207, 8.733], [7.147, 5.909, 9.46]], "O": [[3.054, 1.047, 4.884], [2.553, 4.03, 4.073], [9.288, 7.509, 9.056], [2.458, 7.296, 2.393], [4.899, 4.992, 4.841], [9.364, 10.218, 2.453], [3.168, 9.794, 6.876], [1.772, 8.716, 9.871], [5.384, 8.736, 5.905], [3.112, 1.932, 7.225], [1.0, 3.34, 1.014], [10.433, 7.517, 1.546], [5.45, 10.503, 8.086], [5.43, 0.162, 4.251], [1.665, 9.601, 1.842], [1.02, 0.487, 6.306], [5.65, 1.973, 1.214], [7.578, 1.32, 8.505], [0.986, 2.969, 5.872], [1.463, 6.848, 7.948], [9.151, 2.969, 7.089], [4.975, 4.311, 9.838], [9.427, 0.478, 4.879]], "Si": [[4.235, 1.233, 3.852], [7.183, 9.382, 0.69], [0.893, 2.312, 10.23], [4.039, 8.451, 6.81], [6.424, 7.144, 10.5], [4.087, 6.822, 2.184], [9.328, 9.64, 3.988], [7.1, 0.536, 4.59], [8.264, 3.928, 0.998], [4.052, 4.213, 3.581], [6.466, 4.325, 9.122], [6.32, 2.654, 2.602], [2.01, 6.3, 6.42], [1.067, 8.15, 2.487], [8.962, 8.179, 7.627], [4.014, 5.253, 0.267], [1.468, 5.136, 8.713], [6.365, 4.932, 5.92], [8.935, 5.955, 9.592], [8.498, 0.981, 1.959], [1.897, 0.756, 2.115], [7.616, 2.89, 6.507], [2.365, 9.976, 0.054], [8.265, 1.689, 9.897], [4.997, 9.371, 9.192], [2.598, 0.625, 6.379], [8.98, 6.783, 1.855], [4.853, 0.492, 1.226], [8.439, 4.533, 3.744], [9.997, 6.995, 4.789], [10.02, 3.316, 8.408], [0.083, 2.875, 2.339], [2.077, 3.16, 7.158], [6.952, 0.234, 7.519]]}}, "run_times": ["melt and quench on the learned potential PET-MAD-S 1.6 (with VASP's single points, to correct its pressure), 6 runs (99 to 101 atoms): 5,677 to 8,436 s each on 4 vCPUs (AMD EPYC).", "r²SCAN+rVV10 relaxation in VASP, 6 runs (99 to 101 atoms): 157 to 412 s each on 16 vCPUs (AMD EPYC, Intel Xeon).", "r²SCAN response to a field in VASP, 4 runs (99 to 101 atoms): 530 to 1,047 s each on 16 vCPUs (AMD EPYC, Intel Xeon).", "r²SCAN+rVV10 force constants in VASP, 4 runs (99 to 101 atoms): 413 to 717 s each on 16 vCPUs (AMD EPYC, Intel Xeon).", "r²SCAN+rVV10 elastic constants in VASP, 6 runs (99 to 101 atoms): 485 to 1,148 s each on 16 vCPUs (AMD EPYC, Intel Xeon).", "HSE06 levels in VASP, 4 runs (99 to 101 atoms): 94 to 132 s each on 16 vCPUs (AMD EPYC).", "r²SCAN optical spectrum in VASP, 4 runs (99 to 101 atoms): 345 to 1,259 s each on 16 vCPUs (AMD EPYC, Intel Xeon)."]}